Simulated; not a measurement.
{"material": "amorphous SiO₂/largely crystalline HfO₂ with an oxide layer of 50% Bi and 50% Sc, at 3.6×10¹⁴ cations/cm²", "family": "thinner and thicker dipole layers between amorphous silica and largely crystalline hafnia", "design": {"dopant": "Sc", "codopant": "Bi", "share": 50, "cations": 4}, "added_cations_1e14_per_cm2": {"Bi": 1.81, "Sc": 1.81}, "method": "Learned potentials made this structure. NEP89 quenched the two films, and PET-MAD relaxed them, and then, with every mass set to 25 u, melted the middle of the stack at 5000 K, held it at 3200 K for 4.5 ps, cooled it to 1400 K in 9 ps and then to 100 K, and relaxed it. r²SCAN at 500 eV (PAW, Γ point, dipole correction) then relaxed it for up to 12 steps, towards 0.12 eV/Å. Atoms tagged 0 stayed where the potentials put them, and those tagged 2 moved as one body. The undoped stacks' and crystalline oxides' values were calculated beforehand in the DFT code, with the same PAW files. A threshold shift is the vacuum step of a blank, which is the same stack with a layer of HfO₂, less this stack's. The blank's layer has as many cations as this one. What HSE06 adds to the blank is taken from a blank with eight. No cell was tested for whether bonds still join the silica to the hafnia.", "check_against_measurements": "At this dose the method failed its check. With La, Al and Y, mean shifts from the blank were 0.165 V off, where predicting no shift gives 0.166, though the three came out in the measured order. From the stack with no layer, which wasn't the check's zero, they were 0.05 V off. The measured values were interpolated or scaled from other doses, and the other elements and quantities are unchecked at this one. No measured shift was compared for Bi. Measured with Sc alone, in other stacks: −0.05 V for a whole film of its oxide, with fixed charge taken out (Adachi et al., ECS Transactions 11(4), 157, 2007).", "limits": "There is no silicon channel, gate metal or fixed charge, and the layer was put at the interface by hand. The potentials have no explicit long-range electrostatics. PET-MAD's energies favour large dipoles more than r²SCAN's do, so it probably exaggerates differences between layers. The slab's free faces can set its gap. The melt's height is fixed by an assumed volume for each oxide, which the added thickness mostly repeats.", "note": "This is one small glass. Its step scatters from glass to glass by 0.6 to 1.2 V, depending on the layer, so only the mean of many is a prediction. A state's shares are as the DFT code divides it among the atoms, and another division would give other shares.", "zero_of_the_shifts": "The blank only adds HfO₂ to HfO₂, which should shift nothing, yet its vacuum step lies 0.21 ± 0.05 V from that of the stack with no layer, for an unknown cause. So the zero of these shifts is unsure by about that much, and those from the blank were mostly more negative than the measured ones.", "threshold_shift_of_all_cells_V": {"mean": -0.332, "standard_error": 0.062, "cells": 126, "mean_from_the_stack_with_no_layer": -0.119}, "r2SCAN": {"vacuum_step_hafnia_less_silica_eV": -1.296, "slab_gap_eV": 3.549, "highest_filled_state_shares": {"Si": 0.01, "O": 0.82, "Hf": 0.03, "Sc": 0.01, "Bi": 0.13}, "lowest_empty_state_shares": {"Si": 0.0, "O": 0.4, "Hf": 0.07, "Sc": 0.01, "Bi": 0.52}, "threshold_shift_V": 0.694, "largest_force_left_eV_per_angstrom": 0.12, "dopants": {"Bi": {"effective_coordination_number": 3.56, "oxygen_bond_angstrom": 2.194, "share_of_its_oxygens_on_Si": 0.14, "share_of_its_oxygens_on_Hf": 0.86}, "Sc": {"effective_coordination_number": 4.99, "oxygen_bond_angstrom": 2.067, "share_of_its_oxygens_on_Si": 0.18, "share_of_its_oxygens_on_Hf": 0.82}}, "Si_O_Si_bridges": 45, "oxygens_on_one_Si": 6, "O_O_bonds": 0}, "structure_from_the_learned_potentials": {"cell_angstrom": [10.5, 10.5, 28.0], "elements": "Si Si O O O O O Si O O Si O O O Si O O O Si O O Si Si O O O O Si O O O O Si O Si O Si O Si O O O O O Si O Si Si Si O O Si Si O O O O O O Si O O O O O Si O Si Si O Si O O O O Hf O Hf Hf Hf O O O O O O Hf Hf Hf O O O Hf Hf Hf O O O O O Hf O O O O Hf Hf O O Hf O Hf O O O Hf Hf O O O Hf Hf O O Hf O Hf Hf O Hf O Hf O O O O O O O O O O O O O Sc O O O Bi Bi O O Sc", "tags": "0001110101000000110010010001101100011110110111111000000001011011000101102221221221121121121221121121222211112222121212121211112221221111111122221111111111", "positions_angstrom": [[7.484, 8.54, 6.255], [7.099, 0.85, 6.244], [1.597, 6.34, 5.913], [2.709, 9.848, 12.76], [6.04, 0.218, 16.645], [8.681, 10.31, 11.911], [4.735, 9.194, 8.922], [2.02, 8.723, 11.747], [6.748, 2.186, 5.377], [0.493, 0.776, 11.048], [2.865, 2.581, 6.38], [6.34, 3.605, 7.488], [8.898, 7.745, 6.302], [1.711, 3.65, 5.943], [1.023, 4.974, 6.554], [5.766, 0.5, 7.143], [4.429, 5.384, 11.689], [6.887, 1.392, 14.496], [5.43, 6.338, 6.019], [4.28, 2.982, 5.74], [4.675, 2.358, 16.099], [6.027, 9.98, 8.394], [9.657, 0.68, 8.074], [10.097, 3.176, 11.419], [5.428, 6.012, 7.634], [2.886, 7.628, 7.87], [1.308, 4.886, 8.156], [5.214, 4.231, 10.751], [2.239, 6.284, 10.016], [9.919, 5.189, 6.363], [6.384, 0.483, 9.679], [10.262, 4.803, 13.429], [6.574, 5.019, 8.271], [10.076, 2.051, 8.868], [5.82, 3.424, 5.947], [1.734, 2.836, 10.152], [5.387, 1.166, 10.796], [4.008, 3.962, 9.743], [2.833, 5.892, 11.499], [6.456, 7.503, 5.589], [5.211, 0.127, 12.012], [10.385, 5.546, 10.585], [7.07, 8.876, 7.803], [2.532, 7.274, 12.331], [5.542, 1.232, 15.34], [6.43, 4.885, 9.884], [0.252, 4.596, 11.895], [4.342, 9.952, 13.223], [9.919, 10.044, 10.941], [3.097, 2.569, 7.98], [2.08, 8.963, 5.784], [1.762, 10.338, 6.614], [2.645, 7.499, 6.265], [8.332, 1.097, 7.264], [2.472, 10.2, 8.058], [7.482, 9.965, 5.443], [10.321, 6.966, 8.313], [2.648, 8.914, 10.29], [4.007, 6.961, 5.576], [0.8, 5.971, 9.278], [2.396, 9.63, 15.512], [2.395, 1.121, 5.859], [9.532, 10.063, 9.31], [3.907, 1.332, 10.139], [0.201, 0.15, 6.943], [9.241, 6.435, 7.192], [7.943, 5.784, 7.883], [0.289, 2.198, 10.332], [3.154, 8.936, 8.792], [0.396, 8.801, 11.505], [3.17, 2.619, 9.529], [5.884, 4.93, 5.291], [5.541, 4.196, 20.692], [5.544, 7.697, 20.686], [8.069, 0.703, 20.887], [8.08, 5.81, 17.004], [8.066, 7.701, 20.884], [4.285, 0.696, 22.27], [5.304, 0.575, 18.564], [9.534, 4.199, 22.282], [2.815, 7.693, 20.877], [3.685, 3.973, 17.871], [5.735, 2.746, 11.279], [0.294, 0.709, 20.688], [9.02, 0.081, 17.691], [6.737, 9.45, 18.96], [4.286, 4.194, 22.275], [1.316, 0.536, 14.78], [2.776, 5.828, 17.33], [5.575, 2.448, 22.65], [10.372, 9.915, 14.124], [0.29, 4.196, 20.699], [9.535, 7.7, 22.271], [2.77, 2.493, 16.911], [0.054, 4.143, 18.503], [3.135, 2.442, 22.704], [1.41, 4.277, 16.781], [8.08, 9.276, 14.98], [0.326, 9.451, 22.633], [1.93, 2.545, 14.96], [1.703, 9.447, 21.166], [0.292, 7.695, 20.688], [2.819, 0.699, 20.879], [3.136, 9.444, 22.691], [1.454, 5.864, 19.064], [0.011, 0.978, 18.593], [5.551, 4.293, 18.492], [3.858, 6.407, 15.814], [8.385, 5.954, 22.703], [9.538, 0.7, 22.273], [5.545, 0.706, 20.69], [1.699, 2.446, 21.178], [4.236, 6.163, 18.664], [5.574, 9.447, 22.637], [3.467, 0.941, 18.01], [6.951, 5.949, 21.175], [0.216, 7.522, 18.574], [8.066, 4.2, 20.896], [1.119, 0.935, 16.842], [3.136, 5.949, 22.701], [5.491, 7.66, 18.623], [6.953, 9.451, 21.174], [9.454, 5.88, 18.618], [9.399, 2.594, 18.78], [0.114, 3.641, 15.045], [6.184, 2.395, 18.944], [4.283, 7.694, 22.265], [1.698, 5.944, 21.178], [8.387, 9.45, 22.702], [7.696, 9.435, 16.947], [0.325, 5.951, 22.649], [6.951, 2.45, 21.18], [1.054, 9.479, 18.976], [4.973, 8.554, 13.668], [8.17, 6.405, 15.096], [9.912, 1.906, 14.562], [6.465, 7.643, 16.821], [6.806, 5.964, 19.048], [4.19, 9.119, 18.398], [1.487, 2.554, 18.943], [8.387, 2.449, 22.709], [5.574, 5.948, 22.642], [0.327, 2.446, 22.652], [2.815, 4.195, 20.893], [4.363, 0.538, 14.417], [8.571, 0.488, 13.817], [9.428, 4.309, 16.556], [1.633, 7.56, 17.189], [9.253, 7.913, 17.099], [5.602, 6.87, 14.8], [9.73, 7.865, 14.856], [1.886, 4.705, 12.066], [6.484, 4.69, 16.819], [2.476, 9.599, 17.422]]}, "structure_after_r2SCAN": {"cell_angstrom": [10.5, 10.5, 28.0], "elements": "Si Si O O O O O Si O O Si O O O Si O O O Si O O Si Si O O O O Si O O O O Si O Si O Si O Si O O O O O Si O Si Si Si O O Si Si O O O O O O Si O O O O O Si O Si Si O Si O O O O Hf O Hf Hf Hf O O O O O O Hf Hf Hf O O O Hf Hf Hf O O O O O Hf O O O O Hf Hf O O Hf O Hf O O O Hf Hf O O O Hf Hf O O Hf O Hf Hf O Hf O Hf O O O O O O O O O O O O O Sc O O O Bi Bi O O Sc", "tags": "0001110101000000110010010001101100011110110111111000000001011011000101102221221221121121121221121121222211112222121212121211112221221111111122221111111111", "positions_angstrom": [[7.484, 8.54, 6.255], [7.099, 0.85, 6.244], [1.597, 6.34, 5.913], [2.616, 9.893, 12.602], [5.77, 0.372, 16.398], [8.51, 10.232, 11.776], [4.735, 9.194, 8.922], [1.943, 8.701, 11.697], [6.748, 2.186, 5.377], [0.336, 0.8, 11.134], [2.865, 2.581, 6.38], [6.34, 3.605, 7.488], [8.898, 7.745, 6.302], [1.711, 3.65, 5.943], [1.023, 4.974, 6.554], [5.766, 0.5, 7.143], [4.377, 5.369, 11.695], [6.643, 1.62, 14.3], [5.43, 6.338, 6.019], [4.28, 2.982, 5.74], [4.386, 2.507, 15.904], [6.027, 9.98, 8.394], [9.657, 0.68, 8.074], [10.048, 3.245, 11.352], [5.428, 6.012, 7.634], [2.886, 7.628, 7.87], [1.308, 4.886, 8.156], [5.184, 4.224, 10.747], [2.243, 6.259, 9.997], [9.919, 5.189, 6.363], [6.401, 0.49, 9.657], [10.074, 4.976, 13.289], [6.574, 5.019, 8.271], [10.076, 2.051, 8.868], [5.82, 3.424, 5.947], [1.734, 2.75, 10.196], [5.385, 1.157, 10.766], [3.969, 3.947, 9.757], [2.782, 5.878, 11.492], [6.456, 7.503, 5.589], [5.204, 0.092, 11.954], [10.347, 5.619, 10.523], [7.07, 8.876, 7.803], [2.46, 7.267, 12.309], [5.299, 1.417, 15.133], [6.394, 4.893, 9.881], [0.169, 4.675, 11.82], [4.214, 10.0, 13.125], [9.828, 10.024, 10.914], [3.097, 2.569, 7.98], [2.08, 8.963, 5.784], [1.762, 10.338, 6.614], [2.645, 7.499, 6.265], [8.332, 1.097, 7.264], [2.472, 10.2, 8.058], [7.482, 9.965, 5.443], [10.321, 6.966, 8.313], [2.58, 8.855, 10.248], [4.007, 6.961, 5.576], [0.808, 5.989, 9.249], [2.143, 9.799, 15.248], [2.395, 1.121, 5.859], [9.545, 10.045, 9.272], [3.912, 1.301, 10.099], [0.201, 0.15, 6.943], [9.241, 6.435, 7.192], [7.943, 5.784, 7.883], [0.252, 2.198, 10.345], [3.154, 8.936, 8.792], [0.319, 8.792, 11.47], [3.156, 2.591, 9.529], [5.884, 4.93, 5.291], [5.087, 4.299, 20.392], [5.089, 7.8, 20.386], [7.614, 0.806, 20.586], [7.68, 5.908, 16.734], [7.612, 7.804, 20.583], [3.83, 0.799, 21.97], [4.944, 0.687, 18.271], [9.08, 4.302, 21.981], [2.36, 7.796, 20.576], [3.264, 4.088, 17.638], [5.718, 2.737, 11.255], [-0.16, 0.812, 20.388], [8.708, 0.031, 17.428], [6.35, 9.541, 18.668], [3.832, 4.297, 21.975], [1.005, 0.65, 14.523], [2.358, 5.933, 17.039], [5.12, 2.551, 22.349], [10.042, 9.993, 14.022], [-0.164, 4.299, 20.398], [9.08, 7.802, 21.97], [2.427, 2.593, 16.662], [-0.367, 4.234, 18.225], [2.681, 2.545, 22.404], [1.014, 4.359, 16.523], [7.69, 9.382, 14.697], [-0.128, 9.554, 22.332], [1.618, 2.656, 14.715], [1.249, 9.55, 20.865], [-0.162, 7.798, 20.388], [2.364, 0.802, 20.579], [2.682, 9.547, 22.39], [1.028, 5.986, 18.765], [-0.376, 1.056, 18.296], [5.144, 4.387, 18.184], [3.434, 6.407, 15.5], [7.931, 6.057, 22.403], [9.084, 0.803, 21.973], [5.091, 0.809, 20.39], [1.244, 2.549, 20.878], [3.831, 6.291, 18.332], [5.12, 9.55, 22.337], [3.101, 1.049, 17.751], [6.496, 6.052, 20.875], [-0.188, 7.632, 18.265], [7.612, 4.303, 20.595], [0.758, 1.037, 16.563], [2.682, 6.052, 22.401], [5.105, 7.758, 18.326], [6.499, 9.554, 20.873], [9.038, 5.981, 18.345], [8.994, 2.661, 18.416], [-0.217, 3.729, 14.84], [5.813, 2.511, 18.666], [3.829, 7.797, 21.965], [1.244, 6.047, 20.877], [7.933, 9.553, 22.401], [7.312, 9.481, 16.653], [-0.129, 6.054, 22.349], [6.496, 2.553, 20.88], [0.686, 9.571, 18.7], [4.792, 8.614, 13.643], [7.72, 6.477, 14.794], [9.602, 2.017, 14.266], [6.096, 7.696, 16.534], [6.394, 6.05, 18.744], [3.837, 9.234, 18.07], [1.073, 2.653, 18.664], [7.932, 2.552, 22.409], [5.12, 6.051, 22.342], [-0.128, 2.549, 22.352], [2.361, 4.298, 20.592], [4.165, 0.674, 14.22], [8.272, 0.585, 13.612], [9.032, 4.423, 16.273], [1.225, 7.677, 16.878], [8.864, 7.939, 16.753], [5.242, 6.748, 14.519], [9.295, 7.919, 14.517], [1.798, 4.719, 12.052], [6.06, 4.814, 16.5], [2.119, 9.704, 17.154]]}, "run_times": ["melt and quench of 2 cells with the learned potential PET-MAD, 64 runs (154 atoms): 2,175 to 4,203 s each on 4 vCPUs (AMD EPYC, Intel Xeon).", "r²SCAN relaxation, 128 runs (154 atoms): 75 to 1,168 s each on 16 vCPUs (AMD EPYC, Intel Xeon).", "HSE06 single point, 4 runs (154 atoms): 345 to 671 s each on 16 vCPUs (AMD EPYC, Intel Xeon)."]}